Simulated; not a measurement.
{"formula": "BaSrMg10", "space_group": "Pmmm", "property": "plasma frequency and Fermi velocity", "method": {"name": "r²SCAN", "program": "The DFT code and BoltzTraP2 26.3.1", "known_error": "In our tests on 28 metals, its plasma frequencies missed the measured ones by 13% in the median and were mostly too high, most of all in the magnets Fe and FeSn, at 1.7 and 2.6 times the measured."}, "notes": ["BoltzTraP2 interpolated the bands from 4995 irreducible k-points. The sums over the Fermi surface are at 300 K, without spin–orbit coupling. The plasma frequency is Drude's, unscreened. All electrons are taken to have one mean free path λ, which isn't calculated. Correlations that make electrons heavier are left out."], "values": {"plasma_frequency_eV": 4.33, "rms_fermi_velocity_1e5_m_per_s": 6.09, "resistivity_times_mean_free_path_1e-16_ohm_m2": 17.5, "lowest_plasma_frequency_eV": 3.96, "highest_plasma_frequency_eV": 4.87, "resistivity_times_mean_free_path_along_best_axis_1e-16_ohm_m2": 14.4, "resistivity_times_mean_free_path_along_worst_axis_1e-16_ohm_m2": 19.9}, "structure": {"cell": {"a": 5.029, "b": 6.264, "c": 10.884}, "sites": [["Ba", "1a", 0, 0, 0], ["Sr", "1g", 0, 0.5, 0.5], ["Mg", "1d", 0.5, 0, 0.5], ["Mg", "1f", 0.5, 0.5, 0], ["Mg", "2q", 0, 0, 0.3378], ["Mg", "2r", 0, 0.5, 0.1713], ["Mg", "4v", 0.5, 0.2512, 0.2529]], "relaxed_in": "r²SCAN", "starting_structure": "a calculated one from the Alexandria database"}, "ground_state": {"method": "r²SCAN", "program": "dft", "energy_above_hull_meV_per_atom": 19, "magnetic_order": "none"}, "notes_on_the_results": {"notes": ["The plasma frequency is 4.87 eV along a, 4.11 along b and 3.96 along c, with a root mean square of 4.33. On their own k-mesh, these sums have 0.55 states per eV and atom at the Fermi level.", "The resistivity times λ is 14.4 × 10⁻¹⁶ Ω m² along a, 19.3 along b and 19.9 along c, with a harmonic mean of 17.5."]}, "run_times": {"this_property": ["r²SCAN single point with band energies, 13 runs (12 atoms, 140 k-points): from 9 s (bands at 120 k-points) to 53 s (bands at 1,665 k-points) on 16 vCPUs (AMD EPYC), summing to 5.8 min.", "BoltzTraP2, band interpolation and Boltzmann transport, 5 runs (12 atoms): from 5 s (9 bands, 48 irreducible k-points) to 28 s (10 bands, 1,858 irreducible k-points) on 4 vCPUs (AMD EPYC), summing to 56 s.", "BoltzTraP2, band interpolation and Boltzmann transport (12 atoms, 10 bands, 4,995 irreducible k-points): 2.1 min on 32 vCPUs (AMD EPYC).", "Together these used 2.8 vCPU-hours."]}}